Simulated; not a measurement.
{"formula": "Na2SnIr2S6", "space_group": "C2/m", "property": "Mössbauer parameters", "of": {"nucleus": "193Ir"}, "method": {"name": "r²SCAN", "program": "dft", "known_error": "These runs use's own PAW data, which differ from the ground state's."}, "notes": ["Spin–orbit coupling is left out, which can move the gradients at and beside Sn and Ir. In our tests it moved some heavy elements' by next to nothing, and Bi's in Bi₂Se₃ by over half.", "The remaining notes are on the crystal's structure and ground state.", "The gap in r²SCAN is typically 20 to 30% too narrow, by our tests.", "With spin–orbit coupling a gap in r²SCAN is usually too narrow, so it needn't be nearer the real one than the gap without."], "values": {"sites": {"Ir": {"isomer_shift_mm_per_s": -0.88, "quadrupole_splitting_mm_per_s": 1.05, "Vzz_1e21_V_per_m2": 6.66, "asymmetry": 0.33, "Vzz_axis": "at 61° to its shortest bond (to S)"}}}, "structure": {"cell": {"a": 6.256, "b": 10.991, "c": 6.859, "beta": 107.6}, "sites": [["Na", "4g", 0, 0.1627, 0], ["Sn", "2c", 0, 0, 0.5], ["Ir", "4h", 0, 0.3328, 0.5], ["S", "4i", 0.29, 0, 0.3053], ["S", "8j", 0.24, 0.179, 0.6937]], "relaxed_in": "r²SCAN", "starting_structure": "a calculated one from the Alexandria database"}, "ground_state": {"method": "r²SCAN", "program": "dft", "energy_above_hull_meV_per_atom": 0, "magnetic_order": "none"}, "notes_on_the_results": {"notes": ["The parameters are for atoms at rest. Velocities are for the γ ray of 73 keV. The splitting has the sign of eQVzz, for the ground level's tabulated quadrupole moment Q of +751 mb (Stone, IAEA, INDC(NDS)-0833, 2021).", "By Löwdin's projections in the DFT code, Ir's d orbitals hold 7.83 electrons, and dxy + dx²−y² − (dxz + dyz)/2 − dz² is −0.03, with z along the axis of Vzz. These counts move charge from anions to cations, so they compare only between sites with like neighbours, and to about 0.03 electron. A positive imbalance makes Vzz more positive, but uneven p orbitals, which aren't counted, often outweigh it.", "The isomer shift is against Ir metal, from the density at the nucleus by a straight line that is fitted to the measured shifts of 7 sites. So few sites make the known error itself unsure, and five of them are complex ions, which we calculated in salts of our own choice."]}, "run_times": {"this_property": ["r²SCAN single point with electric field gradients (11 atoms, 180 k-points): 28 s on 4 vCPUs (Intel Xeon).", "r²SCAN single point (11 atoms, 180 k-points): 22 s on 4 vCPUs (Intel Xeon).", "Together these used 3.3 vCPU-minutes."]}}